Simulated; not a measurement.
{"property": "capture of carriers at a defect's level", "host": "α-quartz SiO₂", "formula": "SiO2", "space_group": "P3_221", "defect": "Hf on a site of Si next to an interstitial Li", "symbol": "Hf_Si–Li_i", "level": "(0/-1)", "series": ["Capture at the levels of Hf_Si–Li_i in α-quartz SiO₂", "Capture at the (0/-1) level of Hf_Si in α-quartz SiO₂, alone and with a neighbouring defect", "Capture at the (0/-1) level of Li_i in α-quartz SiO₂, alone and with a neighbouring defect"], "method": "Every value is calculated by DFT, and not measured, in our plane-wave PAW DFT code. Each is under its method's name: the screened hybrid HSE06; DD-r²SCAN, which is r²SCAN with a share of 1/ε∞ = 0.417 of unscreened exact exchange; the middle-range hybrid HISS; or plain r²SCAN, whose gap is too narrow. The cell has 144 sites, on r²SCAN's lattice, with one mean-value k-point and smooth cutoffs centred on 510 eV (HSE06 and HISS) and 540 eV (DD-r²SCAN and r²SCAN). Each charge's start came from a search of many sites, shapes and spins in r²SCAN and HSE06, on an earlier build. HSE06 relaxed those starts. To find two states that a downhill path joins, one charge's structure is then given the other charge and relaxed. Each method relaxed both states at those spins, and followed each along the line through the minima, with closed shells kept unpolarised. Lower electronic states were searched for at both minima's structures, and not at the other points. The points take a looser SCF tolerance than the default, which moved a test's energy by under 0.2 meV. Where the carrier leaves its orbital on the defect, the difference of the two curves is extended as a straight line. Levels have Kumagai and Oba's correction (Phys. Rev. B 89, 195205), and count from that method's own band edges. The ions beyond the cell are added, as a second vibration that a point charge displaces, to the relaxation energies, Huang–Rhys factors, light, barriers and cross-sections. Cross-sections follow Alkauskas, Yan and Van de Walle (Phys. Rev. B 90, 075202), on each method's anharmonic curves. All take HSE06's electron–phonon coupling with the bands within 26 meV of the edge, uncorrected for the cell's charge, and a point charge's Sommerfeld factor at HSE06's harmonic mean mass. That analysis is by our own code. There is no spin–orbit coupling, dispersion term, vibrational entropy or narrowing of the gap by vibrations.", "lab_check": {"result": "This kind missed most of the marks that were set before it was compared with measurements. Only its levels passed. The figures are HSE06's, mostly for Si, Ge and GaN, and no gate oxide or silicon nitride was checked.", "levels": "Passed in HSE06 and DD-r²SCAN, and missed in the other two. 55 of 57 were found, and missed by 0.13 eV on average (10% of the gap), and by up to 0.67. DD-r²SCAN's missed by 0.13, HISS's by 0.18 and r²SCAN's by 0.28. Differences within a host missed by 0.14 eV, which is 90% of their mean size, though those over 0.2 eV had the right sign in 93% of pairs. The only three in oxides (Ga₂O₃ and ZnO) were all about 0.4 eV too shallow (34 to 71% of their depth). HSE06's gaps of GaN and AlN are 8% too narrow, and the other hybrids' 5 to 16% too wide. Oxides' gaps may be further off.", "relaxation_energies": "Missed. 20 were too large by 0.17 eV on average (53% of the measured mean), as an offset and not a factor, and the other hybrids' were larger still. In GaN about 0.07 eV of that comes from how the measured ones are defined. Changes within a host were good to 28%, and those over 0.1 eV had the right sign in 96% of pairs. Ten phonon energies were 37% too low, largely as they leave out the ions beyond the cell.", "light": "Missed. All 16 energies were too low, by 0.45 eV on average (17%; DD-r²SCAN's missed by 12% and HISS's by 11%) and by up to 1.3 in ZnO, though changes over 0.2 eV within a host all had the right sign. Ten widths in GaN were within 11% on average, but their order was unreliable.", "cross_sections": "Missed badly. 30 of 44 got a value. The 16 that release under three times their relaxation energy were off by a median factor of 10, and by up to 10⁵. The other 14 were off by a median factor of about 6,000, and by up to 10¹⁰ or more, nearly all too low, as were all 7 at attractive centres.", "barriers": "Missed. The cross-sections' own had a value for only 11, which missed by 0.02 eV on average, or as much as their size. Of the 16 classical barriers on the curves, 8 were under 0.1 eV, and the rest were 0.12 to 2.3 eV. So a high barrier or a small cross-section here doesn't show that the real capture is slow."}, "known_error": "A random sample, of 69 levels of 25 defects, was repeated in HSE06 in a cell about twice as large, at one k-point. In gaps over 2 eV the levels moved by 0.3% of the gap on average, the relaxation energies by 1.5% of their mean and the barriers by 5% of theirs. In narrower gaps those were 1.3%, 7% and 27%, the last mostly in a few cases. Cross-sections typically moved under twofold, but at worst by over 10⁵ (in Ge). By the later, fuller set of those repeats, about one in nine distances between the minima, and one in seven Huang–Rhys factors, moved by 10% or more. Searching 26 crossings in all coordinates changed their barriers by about 20% of their mean, and lowered 5 by over 0.1 eV. In a small cell, VASP's HSE06 repeated 172 sums of the two relaxation energies to 0.3% of their mean in the wider gaps, and to 0.5% in the narrower. In one more it ended in another electronic state, and was 55% higher. A barrier that rests on an extended curve is rough. Searching 61 defects again, with three times the random moves, found a lower state at 7 of their 183 stable charges (4%).", "definitions": "Q is the mass-weighted distance along the straight line from the higher charge's minimum (x = 0) to the lower's (x = 1). A charge's relaxation energy is its energy at the other's structure above its own minimum. Its phonon energy is from the cell's curvature along Q about that minimum, and its Huang–Rhys factor counts the phonons in its relaxation. A barrier on the curves is the least classical energy at which the two states meet, with the carrier at its band's edge. Tunnelling or a crossing off the line can make a real activation energy far lower, and a repulsive centre's field adds to it. Marcus's is (released − λ)²/4λ, for the mean relaxation energy λ, where the two are within twofold. A capture is inverted if it releases more than the final charge's relaxation energy. Light's energies are vertical ones, between the level and that band's edge. They're given where they lie in the gap and both charges keep the carrier on the defect, and don't show that it glows. A width is at half height, for a Gaussian. It takes one vibration along the line for all those in the cell, and so is narrower than they would give wherever soft and stiff ones both take part. A cross-section is for direct capture by many phonons alone, into one final structure, and is the coefficient over √(3kT/m), with the density-of-states mass. It leaves out capture through excited or hydrogen-like states, other vibrations, Auger capture and light, so a real one can be far larger. The carrier is taken to be in its band, though many oxides trap holes by themselves. A host's atom between the sites, with an empty site beside it, has sometimes just swung aside by about 1 Å, with its bonds whole. A small v is a vacancy.", "notes_with_values_in_HSE06_unless_they_name_another_method": ["Some of these results are doubtful; see the notes after them."], "band_gap_eV": {"HSE06": 7.82, "DD-r²SCAN": 10.58, "HISS": 8.97, "r²SCAN": 6.61}, "level_above_valence_band_eV": {"HSE06": 5.99, "DD-r²SCAN": 8.09, "HISS": 6.89, "r²SCAN": 5.15}, "distance_between_the_minima_u½Å": {"HSE06": 10.88, "DD-r²SCAN": 11.37, "HISS": 11.2, "r²SCAN": 10.85}, "longest_move_of_an_atom_Å": {"HSE06": 1.52, "DD-r²SCAN": 1.57, "HISS": 1.56, "r²SCAN": 1.52}, "part_of_each_relaxation_energy_from_ions_beyond_the_cell_eV": 0.33, "states": [{"charge": 0, "net_spin_μB": 1, "structure_in_HSE06": "One Li lies between the sites, with 4 O at 1.82 to 1.98 Å and 1 Si at 2.57 Å. One Hf lies 0.39 Å from a 4-fold site of Si, with 4 O at 1.94 to 2.05 Å. Those two atoms are 2.90 Å apart.", "relaxation_energy_eV": {"HSE06": 3.33, "DD-r²SCAN": 3.84, "HISS": 3.66, "r²SCAN": 3.14}, "phonon_energy_meV": {"HSE06": 54, "DD-r²SCAN": 55, "HISS": 55, "r²SCAN": 54}, "Huang_Rhys_factor": {"HSE06": 58.0, "DD-r²SCAN": 67.0, "HISS": 64.0, "r²SCAN": 55.0}}, {"charge": -1, "net_spin_μB": 0, "structure_in_HSE06": "One O lies between the sites, with 1 Si at 1.75 Å and 1 Hf at 1.88 Å. One Li lies between the sites, with 4 O at 1.86 to 2.05 Å. One Hf lies 0.64 Å from a 4-fold site of Si, with 4 O at 1.88 to 2.16 Å. A 2-fold site of O is empty, 1.81 Å from the O, 3.53 Å from the Li and 1.14 Å from the Hf.", "relaxation_energy_eV": {"HSE06": 2.65, "DD-r²SCAN": 2.69, "HISS": 2.8, "r²SCAN": 2.39}, "phonon_energy_meV": {"HSE06": 40, "DD-r²SCAN": 40, "HISS": 40, "r²SCAN": 39}, "Huang_Rhys_factor": {"HSE06": 61.0, "DD-r²SCAN": 62.0, "HISS": 64.0, "r²SCAN": 55.0}}], "electron_capture": {"reaction": "Hf_Si–Li_i(0) + e⁻ → Hf_Si–Li_i(-1)", "centre": "neutral", "energy_released_eV": {"HSE06": 1.84, "DD-r²SCAN": 2.49, "HISS": 2.08, "r²SCAN": 1.46}, "barrier_rests_on_an_extended_curve_in": "r²SCAN", "barrier_on_the_curves_eV": {"DD-r²SCAN": 0.03}, "Marcus's_barrier_eV": {"HSE06": 0.11, "DD-r²SCAN": 0.05, "HISS": 0.1, "r²SCAN": 0.15}, "absorbed_light_that_frees_the_carrier_eV": {"HSE06": 5.16, "DD-r²SCAN": 6.32, "HISS": 5.74, "r²SCAN": 4.6}, "doubts_on_the_cross_section": "A value over 8.7e-14 cm² passes what s-wave scattering allows at 300 K, so it only shows that the capture is very fast.", "direct_multiphonon_cross_section_at_300_K_cm²": {"HSE06": 3.6e-21, "DD-r²SCAN": 1.3e-12, "HISS": 3.2e-19, "r²SCAN": "under 1e-24"}, "its_range_among_the_hybrids_in_decades": 8.6, "in_HSE06": {"coupling_eV_per_u½Å": 0.044, "coupling_taken_at": "Hf_Si–Li_i(-1)", "Sommerfeld_factor_at_300_K": 1.0, "coefficient_at_300_K_cm³_per_s": 6.1e-14, "cross_section_cm²": {"150 K": "under 1e-24", "450 K": 1.6e-18}, "its_activation_energy_near_300_K_eV": 0.48}}, "hole_capture": {"reaction": "Hf_Si–Li_i(-1) + h⁺ → Hf_Si–Li_i(0)", "centre": "attractive", "energy_released_eV": {"HSE06": 5.99, "DD-r²SCAN": 8.09, "HISS": 6.89, "r²SCAN": 5.15}, "barrier_on_the_curves_eV": {"HSE06": "not found, as too few points count", "DD-r²SCAN": "over 2.5", "HISS": "not found, as too few points count"}, "Marcus's_barrier_eV": {"HSE06": 0.75, "DD-r²SCAN": 1.79, "HISS": 1.04, "r²SCAN": 0.51}, "emitted_light_eV": {"HSE06": 2.66, "DD-r²SCAN": 4.26, "HISS": 3.23, "r²SCAN": 2.0}, "its_width_at_0_K_eV": {"HSE06": 0.53, "DD-r²SCAN": 0.54, "HISS": 0.54, "r²SCAN": 0.52}, "doubts_on_the_cross_section": "In r²SCAN the curves cross close to the minimum at which the coupling was taken, where a coupling that is linear in the move vanishes, so the cross-section may be off tenfold or more, mostly by being too small. An attractive centre often captures much faster through its hydrogen-like states.", "direct_multiphonon_cross_section_at_300_K_cm²": {"DD-r²SCAN": "under 1e-24", "r²SCAN": 6.2e-24}, "in_HSE06": {"coupling_eV_per_u½Å": 0.0057, "coupling_taken_at": "Hf_Si–Li_i(-1)", "Sommerfeld_factor_at_300_K": 63.0}}, "agreement_between_methods": {"the_level_lies": {"in the gap's upper half": "HSE06, DD-r²SCAN, HISS and r²SCAN"}, "the_lower_barrier_on_the_curves_is": {"the electron's": "DD-r²SCAN and r²SCAN"}, "the_electron's_capture_is": {"not inverted": "HSE06, DD-r²SCAN, HISS and r²SCAN"}, "the_hole's_capture_is": {"inverted": "HSE06, DD-r²SCAN, HISS and r²SCAN"}, "range_of_λ_among_the_hybrids_as_percent_of_its_mean": 9}, "atoms_in_HSE06": {"orbital_that_takes_the_carrier": "By Löwdin's projections at x = 0.5 and one k-point, which can make like atoms differ, it has 34% on Si2 (mostly p), 33% on Hf1 (mostly d), 11% on O4 (mostly p) and 6% on O8 (mostly p), and 2% on the half of the atoms that is furthest from the defect.", "bonds_and_near_distances_that_change_most_Å_from_0_to_-1": ["Si2–O4 1.594 → 3.055", "O4–Si3 3.148 → 1.747", "Si3–O11 1.617 → 1.743", "O1–Hf1 2.055 → 2.163", "Si1–Li1 2.575 → 2.657", "O5–Li1 1.975 → 2.050"], "columns": "atom | place at x = 0, in Å from the defect's middle | move to x = 1, in Å | moments at x = 0 and 1, in μB | Bader charges likewise", "nearest_atoms": ["Li1 | 1.45 0.01 0.01 | -0.16 0.01 -0.03 | 0.01 0.00 | 0.89 0.90", "Hf1 | -1.45 -0.01 -0.01 | -0.17 -0.25 -0.01 | 0.67 0.00 | 2.23 2.56", "O1 | 0.16 0.77 -1.01 | -0.18 -0.15 -0.17 | 0.04 0.00 | -1.60 -1.62", "O2 | 0.15 -0.79 1.00 | -0.18 0.07 0.11 | 0.04 0.00 | -1.60 -1.56", "O3 | -2.45 1.56 0.56 | 0.23 0.01 -0.13 | 0.02 0.00 | -1.55 -1.54", "O4 | -2.50 -1.54 -0.58 | -0.45 0.27 1.42 | 0.02 0.00 | -1.55 -1.43", "O5 | 2.98 -1.04 -0.67 | -0.06 0.02 -0.02 | 0.00 0.00 | -1.69 -1.69", "O6 | 2.99 1.09 0.63 | -0.11 0.02 -0.02 | 0.00 0.00 | -1.69 -1.69", "Si1 | 4.03 0.02 -0.03 | -0.08 0.03 0.00 | 0.00 0.00 | 3.34 3.34", "Si2 | -2.24 -2.47 -1.85 | 0.23 0.32 -0.07 | 0.02 0.00 | 3.33 2.00", "O7 | -3.07 -1.86 2.41 | -0.28 -0.05 0.66 | 0.02 0.00 | -1.69 -1.67", "O9 | -3.09 -1.96 -3.13 | 0.06 0.17 -0.05 | 0.00 0.00 | -1.68 -1.69", "Si3 | -4.53 -2.11 1.76 | 0.21 0.19 -0.04 | 0.01 0.00 | 3.35 3.36", "O10 | -2.71 -3.94 -1.35 | 0.11 0.37 0.05 | 0.00 0.00 | -1.67 -1.68", "O11 | -5.52 -2.59 2.94 | -0.07 0.00 -0.23 | 0.00 0.00 | -1.67 -1.65"]}, "curves_in_HSE06": {"columns": "x | Q in u½Å | the cell's energy in eV above its own minimum, of Hf_Si–Li_i(0) | of Hf_Si–Li_i(-1). Brackets mark a point that the curve leaves out, as one charge's electrons are changing their state there or before it, and a dash one that wasn't obtained.", "points": ["-0.16 | -1.79 | 1.427 | 3.778", "-0.11 | -1.23 | 0.623 | 2.977", "-0.07 | -0.76 | 0.218 | 2.567", "0.00 | 0.00 | 0.000 | 2.320", "0.10 | 1.09 | 0.327 | 2.532", "0.20 | 2.18 | 1.021 | 2.979", "0.30 | 3.26 | 1.672 | 3.232", "0.40 | 4.35 | 2.074 | 3.094", "0.50 | 5.44 | 2.302 | 2.638", "0.60 | 6.53 | 2.436 | 2.011", "0.70 | 7.62 | 2.506 | 1.328", "0.80 | 8.70 | 2.555 | 0.685", "0.90 | 9.79 | 2.673 | 0.197", "1.00 | 10.88 | 2.997 | 0.000", "1.09 | 11.83 | 3.571 | 0.189", "1.15 | 12.55 | 4.241 | 0.625", "1.22 | 13.30 | (5.186) | 1.425", "1.29 | 14.06 | – | 2.625"]}, "host_crystal": {"primitive_cell_Å": ["4.9192 0.0000 0.0000", "-2.4596 4.2602 0.0000", "0.0000 0.0000 5.4160"], "supercell_matrix": [[-2, 1, 0], [-2, -3, 0], [2, 1, 2]], "nearest_image_Å": 13, "means_over_directions_in_r²SCAN": {"optical_permittivity": 2.4, "static_permittivity": 4.5, "mean_longitudinal_optical_phonon_meV": 124}, "masses_of_one_band_and_valley_in_HSE06": {"electron": {"density_of_states": 0.49, "harmonic_mean": 0.49}, "hole": {"density_of_states": 4.2, "harmonic_mean": 3.0}}}, "notes_on_the_results": {"notes_with_values_in_HSE06_unless_they_name_another_method": ["Hf_Si–Li_i(0) is never the lowest charge (a negative U), by at least 0.25 eV: +1 and -1 are equal at 6.23 eV from the valence band's edge.", "At the other charge's structure Hf_Si–Li_i(-1) has a lower electronic state than the one whose values are given: by 0.06 eV in HSE06 (net spin 0 μB) and 0.09 eV in r²SCAN (net spin 0 μB).", "When the lowest Hf_Si–Li_i(-1) was given a hole, it relaxed to a state 0.17 eV above the lowest Hf_Si–Li_i(0).", "In HSE06, DD-r²SCAN, HISS and r²SCAN a curve has a hump between the minima, so the straight line is a poor path, and its barriers, phonon energies and cross-sections may be far off.", "In r²SCAN the relaxation energy of Hf_Si–Li_i(-1) is from a calculated point that the curves leave out, where the carrier has partly spread. The extended curve passes above it, at 2.64 eV, since the spreading lowers that point and the extension can overshoot, so the electron's barrier is rough.", "A level that involves a strongly relaxed state can depend on the cell. "]}, "run_times": ["HSE06 relaxation and search for lower electronic states in our DFT code, 4 runs (145 atoms): 18 to 43 s each on one H100.", "HSE06 in our DFT code: both charges' relaxations, the points of both curves, and the searches for lower electronic states (145 atoms): 197 s on one H100.", "HSE06 relaxation of the perfect supercell, and band edges in the primitive cell, in our DFT code (144 atoms): 15 s on one H200.", "HSE06 electron–phonon couplings with the band edges in our DFT code (145 atoms): 114 s on one H100.", "DD-r²SCAN in our DFT code: both charges' relaxations, the points of both curves, and the searches for lower electronic states (145 atoms): 292 s on one H100.", "DD-r²SCAN relaxation of the perfect supercell, and band edges in the primitive cell, in our DFT code (144 atoms): 14 s on one H200.", "HISS in our DFT code: both charges' relaxations, the points of both curves, and the searches for lower electronic states (145 atoms): 313 s on one H100.", "HISS relaxation of the perfect supercell, and band edges in the primitive cell, in our DFT code (144 atoms): 24 s on one H200.", "r²SCAN in our DFT code: both charges' relaxations, the points of both curves, and the searches for lower electronic states (145 atoms): 901 s on 32 vCPUs (AMD EPYC 9755).", "r²SCAN relaxation of the perfect supercell, and band edges in the primitive cell, in our DFT code (144 atoms): 10 s on 32 vCPUs (AMD EPYC)."]}